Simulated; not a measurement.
{"formula": "YNiCuSn2", "space_group": "I-4m2", "property": "optical response and colour of a metal", "method": {"name": "r²SCAN", "program": "dft", "known_error": "In our tests on 21 metals, its reflectance near 633 nm missed the measured one by 4 percentage points in the median, but by 19 to 28 in copper, TiN and AuAl₂, and in an earlier test by 38 in VN."}, "notes": ["The spectrum is that of independent particles, without local fields or spin–orbit coupling. The free electrons' damping isn't calculated, but taken as 0.1 eV. The transitions between bands are smeared by 0.1 eV, and their lifetimes, which would smooth peaks and dips, are left out.", "A reflectance is a flat surface's at normal incidence, and the colour is that of its mirror reflection in daylight. They and ε are means over polarisations. The film is free-standing and has that mean ε, and the sunlight is AM1.5G. The sphere is far smaller than the wavelength, and a value for a range is a mean over photon energy. The dip is the lowest clear local minimum from 390 to 750 nm, and its place is only rough.", "r²SCAN puts the filled d bands of Cu too high, so any transitions from them begin too low, in a true metal by some tenths of an eV.", "The lowest plasmon is taken as the first energy at which ε₁ rises through zero with an ε₂ under 2, or under 5 if that zero is sharp. The strongest peak of energy loss can lie far higher. Over 8 eV ε₁ often grazes zero, so the plasmon can be many eV wide, and another zero could have counted. Its energy hasn't been tested against measurement."], "values": {"unscreened_plasma_energy_of_free_electrons_eV": 5.2, "least_unscreened_plasma_energy_over_polarisations_eV": 4.69, "polarisation_of_plasmon_and_onset": "along c", "lowest_plasmon_eV": 14.01, "interband_onset_eV": null, "reflectance_percent": {"450 nm": 46, "550 nm": 46, "633 nm": 43, "650 nm": 44}, "permittivity_at_633_nm": {"ε1": 2.9, "ε2": 13}, "dip_in_reflectance": {"wavelength_nm": 610, "reflectance_percent": 43}, "interband_ε2": {"0.5 eV": 25, "0.75 eV": 26, "1 eV": 15, "1.25 eV": 13, "1.5 eV": 13, "2 eV": 13, "3 eV": 13, "5 eV": 9.6}, "colour_CIELAB": {"L*": 73, "a*": -2, "b*": -1, "C*": 3}, "sunlight_absorbed_by_an_opaque_piece_percent": 46, "daylight_through_a_10_nm_film_percent": 30, "width_of_hyperbolic_range_eV": 0.0, "absorption_of_a_small_sphere_in_water_um2_per_um3": {"400 to 700 nm": 16, "700 to 1350 nm": 8.5}, "mean_interband_ε2_from_800_to_2500_nm": 18}, "structure": {"cell": {"a": 4.305, "c": 10.767}, "sites": [["Y", "2a", 0, 0, 0], ["Ni", "2c", 0, 0.5, 0.25], ["Cu", "2d", 0, 0.5, 0.75], ["Sn", "4e", 0, 0, 0.3705]], "relaxed_in": "r²SCAN", "starting_structure": "a guess, made by putting other elements into a known structure and scaling its cell"}, "ground_state": {"method": "r²SCAN", "program": "dft", "energy_above_hull_meV_per_atom": 102, "magnetic_order": "none"}, "notes_on_the_results": {"notes": ["The free electrons' plasma energy is 5.20 eV (4.7 across c and 6.1 along c). The plasmon is given for light polarised along c, where the crystal conducts best. That polarisation's ε₁ first rises through zero at 1.68 eV, but with an ε₂ of 14 that is too damped to count as a plasmon. The lowest zero that is sharp, or has little loss, is the plasmon at 14.01 eV.", "For light polarised along c, the ε₂ of the transitions between bands is already over 1 at 0.3 eV, the lowest energy that is looked at, so no onset is given. A clear window, in which it stays under 1 just above the plasmon, is looked for only where the plasmon lies under 5 eV.", "At 633 nm, depending on the polarisation, it reflects 42% across c and 45% along c, a contrast of 3 points.", "The absorption of a small sphere of it in water has no strong, clear peak between 0.5 and 5 eV, but rises to 54 μm² per μm³ by 5 eV. The sphere's plasmon needs ε₁ near −3.5 and a small ε₂.", "From 2.34 eV to 3.34 eV, ε₁ is negative for one polarisation and positive for another, and that is the widest of several such stretches. But to count as hyperbolic it has to be larger in size than ε₂ in both, and no such range is 0.05 eV wide. Within that stretch it comes nearest at 2.88 eV, where ε is 2.5 + 14i across c and −2.1 + 12i along c."]}, "run_times": {"this_property": ["r²SCAN single point with independent-particle optics (5 atoms, 576 k-points, 79 bands, k·p interpolation between the k-points): 52 s on 4 vCPUs (AMD EPYC)."]}}